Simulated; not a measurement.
{"formula": "Ba2Rh3O8", "space_group": "C2/m", "property": "altermagnetism and spin splitting", "method": {"name": "r²SCAN", "program": "dft", "known_error": "Its classing of a given order agreed with a second analysis for all 137 antiferromagnets in our tests, so it is as sure as the calculated order and structure."}, "notes": ["The remaining notes are on the crystal's structure and ground state.", "r²SCAN can choose the wrong magnetic order, or give one to a crystal that really has none."], "caution": "The crystal's structure or ground state is in some doubt; see the notes after the results.", "values": {"is_altermagnet": false, "largest_spin_moment_within_a_sphere_μB": 0.37}, "structure": {"cell": {"a": 12.076, "b": 6.296, "c": 5.367, "beta": 109.91}, "sites": [["Ba", "4i", 0.2809, 0, 0.8238], ["Rh", "2a", 0, 0, 0], ["Rh", "4h", 0, 0.2542, 0.5], ["O", "4i", 0.0893, 0, 0.4026], ["O", "4i", 0.4019, 0, 0.52], ["O", "8j", 0.0894, 0.2164, 0.8808]], "relaxed_in": "r²SCAN", "starting_structure": "a calculated one from the Alexandria database"}, "ground_state": {"method": "r²SCAN", "program": "dft", "energy_above_hull_meV_per_atom": 40, "magnetic_order": "antiferromagnetic"}, "notes_on_the_results": {"notes": ["In the calculated order, spins are opposed in all of the Rh2–Rh2 pairs at 3.10 Å and in half of the Rh1–Rh2 pairs at 3.12 Å. An element's sites are numbered as they come in the structure. The real crystal's pattern can be another.", "It isn't an altermagnet, since a translation takes one spin's atoms to the other's, which makes the two spins' bands the same at every k-point. None of the orders that were searched is one.", "The remaining notes are on the crystal's structure and ground state.", "In its magnetic order, a distortion strains the crystal by up to 1.9% and shifts atoms by up to 0.09 Å, which is averaged out in the structure that is given.", "Without a U, the gap in r²SCAN of a compound with moments on an open d shell can be several times too narrow.", "The ground state leaves out spin–orbit coupling, which is strong on Rh, and can change or remove the moments, and with them the order and any gap."]}}